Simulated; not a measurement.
{"formula": "Yb2CoRuO6", "space_group": "P-1", "property": "Mössbauer parameters", "of": {"nucleus": "99Ru"}, "method": {"name": "r²SCAN", "program": "dft", "known_error": "In our tests its isomer shifts missed 11 measured ones by 0.06 mm/s on average, of a range of 1.9."}, "notes": ["The parameters are for atoms at rest. Velocities are for the γ ray of 89.4 keV. They are calculated without the U, on the structure and in the magnetic order that r²SCAN+U gave.", "The hyperfine field rests on the calculated magnetic order, leaves out its orbital and dipolar parts, which can be as large, and isn't given as a value. In our tests on two oxides, with parallel spins, it was 0.9 and 2.9 times the measured one.", "The isomer shift is against Ru metal, from the density at the nucleus by a straight line that is fitted to the measured shifts of 11 sites. Four of those are complex ions, which we calculated in salts of our own choice. We haven't compared this nucleus's calculated couplings with measured ones.", "Spin–orbit coupling is left out, which can move the gradients at and beside Yb. In our tests it moved some heavy elements' by next to nothing, and Bi's in Bi₂Se₃ by over half.", "The remaining notes are on the crystal's structure and ground state.", "The crystal's structure is within 0.1 Å of space group C2/m.", "r²SCAN binds trivalent Yb too weakly, by about 0.6 eV for each Yb atom beyond its usual error, and divalent YbCl₂ by 0.4, in our tests against measurement. It also puts Yb's filled 4f levels too high, which narrows the gap of a compound of divalent Yb or closes it.", "The magnetic orders were compared without spin–orbit coupling, which is strong on Ru, and can change which is lowest.", "r²SCAN+U can choose the wrong magnetic order, or give one to a crystal that really has none."], "caution": "Some of these results are doubtful; see the notes after them.", "structure": {"cell": {"a": 5.501, "b": 5.405, "c": 5.476, "alpha": 119.95, "beta": 91.44, "gamma": 119.14}, "sites": [["Yb", "2i", 0.2809, 0.5267, 0.7771], ["Co", "1a", 0, 0, 0], ["Ru", "1f", 0.5, 0, 0.5], ["O", "2i", 0.1441, 0.8813, 0.6152], ["O", "2i", 0.3233, 0.5069, 0.1806], ["O", "2i", 0.3282, 0.0091, 0.1877]], "relaxed_in": "r²SCAN+U (U = 2.3 eV on Co)", "starting_structure": "a calculated one from the Alexandria database"}, "values": {"sites": {"Ru": {"isomer_shift_mm_per_s": -0.12, "quadrupole_coupling_mm_per_s": null, "contact_hyperfine_field_T": null}}}, "ground_state": {"method": "r²SCAN+U", "program": "dft", "energy_above_hull_meV_per_atom": 77, "magnetic_order": "ferrimagnetic"}, "notes_on_the_results": {"notes": ["At Ru the quadrupole coupling comes out as 0.31 mm/s in size. That isn't given as a value, since a coarser mesh of k-points changes it by 0.47 mm/s.", "At Ru the calculation gives a contact hyperfine field of −39.8 T, counted as positive along the crystal's net spin moment.", "By the DFT code in r²SCAN the crystal is a metal, with moments of up to 1.32 μB, so these values are of another state than the DFT code's in r²SCAN+U.", "The remaining notes are on the crystal's structure and ground state.", "Another structure of this formula, one built by analogy with a form of La₂CoRuO₆, in space group P2_1/c, lies 71 meV per atom below the crystal.", "The electrons with a U may settle in several states, and this is the lowest that a search found in this cell.", "The crystal comes out as a metal with its U, which suits insulators: a U favours moments, and an order of charges or orbitals that would open a gap can be missed."]}, "run_times": {"this_property": ["r²SCAN single point (10 atoms, 100 k-points, spin-polarised): 3.4 min on 4 vCPUs (AMD EPYC).", "r²SCAN single point (10 atoms, 9×9×9 k-mesh, spin-polarised): 41 s on 16 vCPUs (AMD EPYC).", "r²SCAN single point with electric field gradients, with its SCF unconverged, 3 runs (10 atoms, spin-polarised): from 24 min (12×12×12 k-mesh) to 56 min (15×15×15 k-mesh) on 16 vCPUs (Intel Xeon), summing to 1.9 h.", "r²SCAN single point with electric field gradients, 2 runs (10 atoms, spin-polarised): 19 min (12×12×12 k-mesh) and 65 min (15×15×15 k-mesh) on 32 vCPUs (Intel Xeon).", "Together these used 75 vCPU-hours."]}}